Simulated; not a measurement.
{"formula": "C6H5Br3Se", "space_group": "C2/c", "property": "surface energy and band edges", "of": {"face": "(0 2 1)", "termination": "H (out of HBr), with half a plane of C2H2Br2 at 0.65 Å, H at 0.84 Å, C at 1.04 Å, C at 1.13 Å, Br (out of HBr) at 1.34 Å and H at 1.45 Å beneath it as cut"}, "method": {"name": "r²SCAN+rVV10 on a slab, with HSE06 for the band edges that are marked so", "program": "dft", "known_error": "In our tests on ten faces, ionisation energies were on average 0.4 eV off in HSE06 and 0.8 in r²SCAN, and up to 1.1 and 1.7 too low (MgO), and seven faces' affinities 0.3 and 0.4 eV off on average, and up to 0.9 and 1.2; the surface energy is untested."}, "notes": ["Layers, chains or molecules can stay where the learned potential left them, with forces under the limit, so the outer atoms' moves are unsure.", "The cut isn't flat, but goes round some atoms.", "The slab is bare and stoichiometric. A learned potential (PET-OMat) chose its cut and starting positions, from which r²SCAN+rVV10 relaxed it, with its middle held. A reconstruction may have been missed.", "The remaining notes are on the crystal's structure and ground state.", "The gap in r²SCAN+rVV10 is typically 20 to 30% too narrow, by our tests."], "caution": "Some of these results are doubtful; see the notes after them.", "structure": {"cell": {"a": 11.316, "b": 22.264, "c": 8.004, "beta": 110.8}, "sites": [["C", "8f", 0.0459, 0.131, 0.0245], ["C", "8f", 0.054, 0.2393, 0.0231], ["C", "8f", 0.0776, 0.2418, 0.544], ["C", "8f", 0.0851, 0.1346, 0.5427], ["C", "8f", 0.1153, 0.1842, 0.0577], ["C", "8f", 0.1484, 0.1894, 0.5771], ["H", "8f", 0.0938, 0.0881, 0.0505], ["H", "8f", 0.1079, 0.2806, 0.0464], ["H", "8f", 0.125, 0.285, 0.5719], ["H", "8f", 0.2178, 0.1817, 0.1096], ["H", "8f", 0.2507, 0.1912, 0.6297], ["Se", "8f", 0.1815, 0.0607, 0.5912], ["Br", "4e", 0, 0.6197, 0.25], ["Br", "4e", 0, 0.9995, 0.25], ["Br", "8f", 0.1779, 0.4139, 0.1132], ["Br", "8f", 0.1782, 0.4144, 0.5638]], "relaxed_in": "r²SCAN+rVV10", "starting_structure": "a measured one from the Crystallography Open Database", "slab": {"atoms": 180, "thickness_A": 18.6, "surface_cell": {"a": 11.32, "b": 13.71, "gamma": 101.9}}}, "values": {"surface_energy_J_per_m2": 0.15, "ionisation_energy_eV": 6.57, "electron_affinity_eV": 4.75, "ionisation_energy_hse06_eV": 6.86, "electron_affinity_hse06_eV": 4.52, "gap_at_face_eV": 1.82, "tensile_surface_stress_averaged_over_directions_N_per_m": 0.0, "outer_atoms_move_out_from_slab_middle_A": {"H": -0.22}}, "ground_state": {"method": "r²SCAN+rVV10", "program": "dft", "energy_above_hull_meV_per_atom": 134, "magnetic_order": "none"}, "notes_on_the_results": {"notes": ["The cut breaks 2.6 Br–Br (2.98 to 3.00 Å) bonds per nm², besides 1.3 H–Br (2.96 Å) contacts, for the two new faces together.", "Another cut of this face, which the learned potential puts about as low or lower, wasn't calculated to the end or failed a check."]}, "run_times": {"this_property": ["The learned potential PET-OMat, first guess at the structure, which DFT may not use (60 atoms): 19 s on 4 vCPUs (AMD EPYC).", "The learned potential PET-OMat, screening and relaxations of candidate slabs, 4 runs: from 4.0 min (at most 128 atoms, 1 face) to 20 min (at most 128 atoms, 9 faces) on 16 vCPUs, summing to 45 min.", "r²SCAN+rVV10 relaxation in a fixed cell, 11 runs (4 k-points, cell with vacuum): from 29 s (60 atoms, 6 steps) to 5.7 min (180 atoms, 8 steps) on 16 vCPUs (Intel Xeon), summing to 19 min.", "r²SCAN+rVV10 single point, 19 runs: from 14 s (60 atoms, 4 k-points, cell with vacuum) to 95 s (180 atoms, 6 k-points, cell with vacuum) on 16 vCPUs (Intel Xeon), summing to 11 min.", "r²SCAN+rVV10 single point with band energies, 7 runs: from 11 s (60 atoms, 12 k-points, bands at 1 k-point) to 3.8 min (180 atoms, 4 k-points, bands at 14 k-points, cell with vacuum) on 16 vCPUs (Intel Xeon), summing to 11 min.", "HSE06 single point with band energies (60 atoms, 9 k-points, bands at 5 k-points): 43 s on 32 vCPUs (Intel Xeon).", "HSE06 single point, 5 runs (cell with vacuum): from 86 s (60 atoms, 4 k-points) to 4.2 min (120 atoms, 2 k-points) on 16 vCPUs (Intel Xeon), summing to 10 min.", "Together these used 26 vCPU-hours.", "These runs were for 6 cuts of its faces together."]}}